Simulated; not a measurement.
{"formula": "Cu2AgZn6", "space_group": "C2/m", "property": "plasma frequency and Fermi velocity", "method": {"name": "r²SCAN", "program": "The DFT code and BoltzTraP2 26.3.1", "known_error": "In our tests on 28 metals, its plasma frequencies missed the measured ones by 13% in the median and were mostly too high, most of all in the magnets Fe and FeSn, at 1.7 and 2.6 times the measured."}, "notes": ["BoltzTraP2 interpolated the bands from 3692 irreducible k-points. The sums over the Fermi surface are at 300 K, without spin–orbit coupling. The plasma frequency is Drude's, unscreened. All electrons are taken to have one mean free path λ, which isn't calculated. Correlations that make electrons heavier are left out."], "caution": "The crystal's structure or ground state is in some doubt; see the notes after the results.", "values": {"plasma_frequency_eV": 7.3, "rms_fermi_velocity_1e5_m_per_s": 12.3, "resistivity_times_mean_free_path_1e-16_ohm_m2": 11.9, "lowest_plasma_frequency_eV": 7.07, "highest_plasma_frequency_eV": 7.46, "resistivity_times_mean_free_path_along_best_axis_1e-16_ohm_m2": 11.5, "resistivity_times_mean_free_path_along_worst_axis_1e-16_ohm_m2": 12.6}, "structure": {"cell": {"a": 9.544, "b": 2.985, "c": 9.038, "beta": 107.37}, "sites": [["Cu", "4i", 0.3217, 0, 0.7532], ["Ag", "2a", 0, 0, 0], ["Zn", "4i", 0.0017, 0, 0.6805], ["Zn", "4i", 0.3159, 0, 0.1156], ["Zn", "4i", 0.3421, 0, 0.4522]], "relaxed_in": "r²SCAN", "starting_structure": "a calculated one from the Alexandria database"}, "ground_state": {"method": "r²SCAN", "program": "dft", "energy_above_hull_meV_per_atom": 59, "magnetic_order": "none"}, "notes_on_the_results": {"notes": ["The plasma frequency is 7.46 eV at 5° from the normal to the ab plane, 7.36 along b and 7.07 at 5° from a, with a root mean square of 7.30. On their own k-mesh, these sums have 0.18 states per eV and atom at the Fermi level.", "The resistivity times λ is 11.5 × 10⁻¹⁶ Ω m² at 10° from the normal to the ab plane, 11.6 along b and 12.6 at 10° from a, with a harmonic mean of 11.9.", "The remaining notes are on the crystal's structure and ground state.", "The crystal's relaxation moved far from the starting structure."]}, "run_times": {"this_property": ["r²SCAN single point with band energies, 9 runs (9 atoms, 432 k-points): from 10 s (bands at 198 k-points) to 26 s (bands at 1,301 k-points) on 16 vCPUs (AMD EPYC), summing to 2.6 min.", "BoltzTraP2, band interpolation and Boltzmann transport, 3 runs (9 atoms, 4 bands): from 13 s (198 irreducible k-points) to 17 s (1,301 irreducible k-points) on 4 vCPUs (Intel Xeon), summing to 44 s.", "BoltzTraP2, band interpolation and Boltzmann transport (9 atoms, 4 bands, 3,692 irreducible k-points): 37 s on 32 vCPUs (Intel Xeon).", "Together these used 64 vCPU-minutes."]}}